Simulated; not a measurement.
{"subject": "α-Ga₂O₃ with Si on 6.25% of the Ga sites (2.6×10²¹ cm⁻³)", "series": ["Dopants on 6.25% of the Ga sites of α-Ga₂O₃ (2.6×10²¹ cm⁻³)", "Si on Ga in α-Ga₂O₃"], "host": {"name": "α-Ga₂O₃", "space_group": "R-3c", "conventional_vectors_ang": {"a": [4.986, 0.0, 0.0], "b": [-2.493, 4.318, 0.0], "c": [0.0, 0.0, 13.444]}, "about": "Its lattice was relaxed beforehand in our DFT code, with r²SCAN.", "conduction_edge_at": "Γ", "valence_edge_at": "0.45 of the way from Γ to X"}, "cell": {"about": "One neutral dopant in a periodic cell with the undoped lattice, so the dopants form an ordered array, all of them substitutional, with no pairs, clusters or compensating defects. It doesn't show whether so much can be dissolved, or how much of it would be active in a real sample. In particular, one neutral dopant can't form a negative DX centre by taking another's electron.", "formula": "Ga15O24Si", "nearest_dopants_apart_ang": 7.3, "vectors_ang": [[0.0, -5.757, -4.481], [-4.986, -2.878, 4.481], [-4.986, 2.878, -4.481]]}, "structure": {"method": "r²SCAN in VASP 6.6.1 (our patched build), on a k-mesh of 4×4×4, shifted off Γ, with our own optimiser. PBEsol first relaxed 6 starts with no symmetry in a cell of 80 atoms: the dopant on its site, with its neighbours moved out or in, with a bond broken in either of two ways, and shaken. r²SCAN then relaxed the lowest few there, each with the symmetry that it nearly had, and the best once more with no symmetry and a bond stretched. The lowest, and up to three others that might be lower at this concentration, were then relaxed in this cell. A form with less symmetry is taken only if it's lower by about 0.03 eV. In r²SCAN, a dopant whose valence differs from the replaced atom's began with a moment, and unless one is given lost it, or was lower without it. A hybrid's own relaxation, which wasn't run, might trap a carrier that this leaves free.", "site": "Ga site, beside 6 O", "point_group": "3", "keeps_the_site's_symmetry": true, "dopant's_move_ang": 0.11, "bonds_ang": ["O 1.765", "O 1.765", "O 1.765", "O 1.890", "O 1.890", "O 1.890"], "the_replaced_atom's_bonds_ang": ["O 1.927", "O 1.927", "O 1.927", "O 2.071", "O 2.071", "O 2.071"], "atoms_near_the_dopant_ang": ["Si 0.000 0.000 0.000", "O -1.556 0.075 -0.831", "O 0.713 -1.385 -0.831", "O 0.843 1.310 -0.831", "O -0.699 -1.243 1.241", "O 1.426 0.016 1.241", "O -0.727 1.227 1.241", "Ga 0.000 0.000 2.818", "Ga 0.019 -2.885 0.476", "Ga 2.489 1.458 0.476", "Ga -2.507 1.426 0.476", "Ga -2.455 -1.417 -1.741", "Ga 2.454 -1.418 -1.741", "Ga 0.001 2.834 -1.741", "O -1.485 -2.898 -0.972", "O 3.252 0.163 -0.972", "O -1.767 2.735 -0.972", "Ga -2.445 -1.444 2.088", "Ga 2.473 -1.396 2.088", "Ga -0.028 2.840 2.088", "O 1.744 -0.116 -3.182", "O -0.772 1.568 -3.182", "O -0.972 -1.452 -3.182"]}, "lattice_strain": {"method": "r²SCAN in VASP 6.6.1 (our patched build): the doped cell's stress, less the undoped cell's and corrected for the plane waves' cutoff and the forces left on its atoms, over the host's stiffness. This is the strain that would free the cell, to first order, averaged over the dopant's orientations. It includes the free carriers' own effect. The bands below are at the undoped lattice, and the gap's further change is the undoped host's under this strain, in r²SCAN.", "known_error": "Against measured lattices, for 17 dopants in Si, Ge, diamond, GaAs, GaSb and two oxides, the median error in the strain over the dopants' density was 0.25 Å³, or 9%, with every sign right, which passed our check. In those oxides, Nb's in SrTiO₃ was 1% too large, and Sn's in In₂O₃ 37% too small. It has no layered host.", "mean_linear_strain_percent": 0.083, "by_axis_percent": {"across c": 0.054, "along c": 0.142}, "linear_strain_over_the_dopants'_density_ang3": 0.32, "gap's_further_change_eV": -0.027}, "bands": {"method": "Each method is a self-consistent run in VASP 6.6.1 (our patched build) on the structure above, with a Gaussian smearing of 0.08 eV and no spin–orbit coupling. Our own script unfolds its orbitals by projecting them on the host's Bloch states. A doped cell's band edge is where most of the weight of the host's edge state has gone, so the dopant's own states may lie in the gap beyond it. Where the dopant splits degenerate states, an edge or valley is the mean of those that fold onto one k-point of the cell. Changes are from the same cell with no dopant, and an edge's own shift is against the mean potential at the cores of the host's atoms beyond the dopant's neighbours. A share on an atom is that of the weight within all the atoms' spheres. Carriers count as free where over half of their orbital (or 35%, if that gives a whole number of them) lies on the host's few states nearest the edge, or nearly all on its nearest dozen, and the edge itself holds some. Two filled orbitals that share one such state evenly count as one. The plane waves reach 430 eV, with the PAW files Ga_d_GW, O_GW and Si_GW. The undoped host's Fermi surface for that many carriers comes from fine k-meshes of its primitive cell, in the same method, at 0 K, and gives the rigid bands' values. The unfolded band's shift and slope at one pair of k-points then give the values with the dopant, and those with the same carriers in a uniform background in its place. Those points lie away from the array's Bragg planes, on HSE06's surface for the nearest of 0.5, 1, 2 or 3 carriers in the cell. An ordered array also slows an orbital just by mixing in the host's states that it folds nearby, as a random alloy wouldn't. So the slope is divided by that which the same mixture of up to 14 of the nearest would have in the rigid bands. The Fermi level and the edges keep the array's repulsion between those states, except among nearly level ones, whose mean is taken. The optical mass is ne²/ε₀ωp², with ωp unscreened, so a measured plasma edge lies lower by about √ε∞. It has no enhancement by phonons. None of these functionals has the carriers' dynamical screening, which narrows a real doped crystal's gap, and only the hybrid has part of their exchange. The array folds host states near the conduction edge onto each other, and the dopant's self-consistent potential mixes them. The scattering potential is the root-mean-square matrix element between those that first become nearly level, about 1.91 eV from the edge and 0.86 Å⁻¹ apart, times the cell's volume. Where a second band is nearly level at the same wavevector, the mean includes the element with it too, which may be zero by symmetry. In the Born approximation the rate of scattering between them goes as its square. It isn't a mobility, and says nothing of scattering between other states. It's left out where the dopant mixes them strongly with further levels.", "known_error": "The masses missed our check against measured plasma energies: for 10 pairs of host and dopant, HSE06's median error was 32%, and the meta-GGAs' 19 to 34%. In HSE06, Mo in In₂O₃ got no mass, and counts as a miss. P in Ge was within 1%, Sn in In₂O₃ about 10% too light, C in GaAs 45% too heavy, and Nb in SrTiO₃ 65% too light. Two labs' masses for Al in ZnO themselves differ by a factor of 1.8. The rise of the absorption edge, or of the Fermi level over the valence edge, missed our check: for 10 donors in oxides and GaN, HSE06's was always above the measured one, by a median of 0.24 eV, or 82%, and the meta-GGAs' by 0.23 to 0.29 eV. It had the right order in 39 of the 41 pairs of one lab's samples that differ by over 0.05 eV. The gap's narrowing by carriers missed our check: for Si in β-Ga₂O₃ and Zn in GaAs, HSE06 gave only about 12% of that inferred from measurements, and the meta-GGAs about 5%. In our tests on F in ZnO and Al in Si, a cutoff of 620 eV with finer grids moved the meta-GGAs' change of gap, Fermi level and mass by at most 1%. For Al in 54 atoms of Si, a finer k-mesh moved HSE06's by 3%, 1% and under 1%. The array's shape matters. For 147 dopants in two shapes of cell, scaled to one concentration, r²SCAN's change of gap differed by a median of 0.012 eV (28% of it), and for one in ten by over 0.04 eV, or more than its own size. Between two shapes of cell, for 120 donors and acceptors in r²SCAN, the dopant's effect on the Fermi level differed by a median of 0.006 eV (2% of its depth), and for one in ten by over 0.04 eV (9%). Its effect on the mass differed by under 4% of the mass for nine in ten.", "HSE06, a screened hybrid": {"k_mesh": "3×3×3, through Γ", "spin": "It was run without spin.", "outcome": "Each dopant gives 1 free electron to the host's conduction band, or 2.6×10²¹ cm⁻³.", "undoped_gap_eV": 4.616, "gap_change_eV": -0.34, "conduction_edge": {"shift_eV": -0.364, "weight_kept_percent": 99, "on_the_dopant_percent": 2.1}, "valence_edge": {"shift_eV": -0.024, "weight_kept_percent": 92, "on_the_dopant_percent": 0.1}, "free_electrons": {"with_the_dopant": {"fermi_level_above_the_conduction_edge_eV": 1.889, "fermi_level_above_the_valence_edge_eV": 6.165, "optical_mass_in_electron_masses": 0.504, "unscreened_plasma_energy_eV": 2.66}, "undoped_in_a_uniform_background": {"gap_change_eV": -0.249, "fermi_level_above_the_conduction_edge_eV": 1.926, "optical_mass_in_electron_masses": 0.491, "unscreened_plasma_energy_eV": 2.7}, "undoped_with_rigid_bands": {"fermi_level_above_the_conduction_edge_eV": 1.841, "optical_mass_in_electron_masses": 0.512, "optical_mass_by_axis": {"across c": 0.501, "along c": 0.538}, "unscreened_plasma_energy_eV": 2.64, "states_at_the_fermi_level_per_eV_cm3": 2.9e+21}}, "band_at_the_fermi_surface": {"slope_over_the_undoped_band's": 1.02, "with_only_the_seven_nearest_put_down_to_the_array": 1.01, "with_the_array's_own_slowing": 1.01, "weight_kept_percent": 97, "on_the_dopant_percent": 1.4, "mostly_in_its_shell": "s", "on_the_replaced_atom_when_undoped_percent": 3.2}, "scattering_potential_for_electrons_eV_ang3": 27.0}, "r²SCAN, a meta-GGA": {"k_mesh": "6×6×6, shifted off Γ", "spin": "It was run without spin.", "outcome": "Each dopant gives 1 free electron to the host's conduction band, or 2.6×10²¹ cm⁻³.", "undoped_gap_eV": 3.513, "gap_change_eV": -0.123, "conduction_edge": {"shift_eV": -0.147, "weight_kept_percent": 99, "on_the_dopant_percent": 2.1}, "valence_edge": {"shift_eV": -0.024, "weight_kept_percent": 91, "on_the_dopant_percent": 0.1}, "free_electrons": {"with_the_dopant": {"fermi_level_above_the_conduction_edge_eV": 1.774, "fermi_level_above_the_valence_edge_eV": 5.164, "optical_mass_in_electron_masses": 0.552, "unscreened_plasma_energy_eV": 2.55}, "undoped_in_a_uniform_background": {"gap_change_eV": -0.038, "fermi_level_above_the_conduction_edge_eV": 1.813, "optical_mass_in_electron_masses": 0.536, "unscreened_plasma_energy_eV": 2.58}, "undoped_with_rigid_bands": {"fermi_level_above_the_conduction_edge_eV": 1.804, "optical_mass_in_electron_masses": 0.537, "optical_mass_by_axis": {"across c": 0.525, "along c": 0.562}, "unscreened_plasma_energy_eV": 2.58, "states_at_the_fermi_level_per_eV_cm3": 3e+21}, "rigid_bands'_change_with_spin_orbit_coupling": {"fermi_level's_depth_eV": 0.0, "optical_mass_percent": 0}}, "band_at_the_fermi_surface": {"slope_over_the_undoped_band's": 0.97, "with_only_the_seven_nearest_put_down_to_the_array": 0.97, "with_the_array's_own_slowing": 0.96, "weight_kept_percent": 96, "on_the_dopant_percent": 1.3, "mostly_in_its_shell": "s", "on_the_replaced_atom_when_undoped_percent": 3.2}, "scattering_potential_for_electrons_eV_ang3": 24.0}, "TASK, a meta-GGA made for band gaps": {"k_mesh": "6×6×6, shifted off Γ", "spin": "It was run without spin.", "outcome": "Each dopant gives 1 free electron to the host's conduction band, or 2.6×10²¹ cm⁻³.", "undoped_gap_eV": 4.581, "gap_change_eV": -0.161, "conduction_edge": {"shift_eV": -0.189, "weight_kept_percent": 99, "on_the_dopant_percent": 1.8}, "valence_edge": {"shift_eV": -0.027, "weight_kept_percent": 91, "on_the_dopant_percent": 0.1}, "free_electrons": {"with_the_dopant": {"fermi_level_above_the_conduction_edge_eV": 1.695, "fermi_level_above_the_valence_edge_eV": 6.115, "optical_mass_in_electron_masses": 0.552, "unscreened_plasma_energy_eV": 2.54}, "undoped_in_a_uniform_background": {"gap_change_eV": -0.072, "fermi_level_above_the_conduction_edge_eV": 1.74, "optical_mass_in_electron_masses": 0.536, "unscreened_plasma_energy_eV": 2.58}, "undoped_with_rigid_bands": {"fermi_level_above_the_conduction_edge_eV": 1.726, "optical_mass_in_electron_masses": 0.539, "optical_mass_by_axis": {"across c": 0.526, "along c": 0.567}, "unscreened_plasma_energy_eV": 2.58, "states_at_the_fermi_level_per_eV_cm3": 3.1e+21}}, "band_at_the_fermi_surface": {"slope_over_the_undoped_band's": 0.98, "with_only_the_seven_nearest_put_down_to_the_array": 0.97, "with_the_array's_own_slowing": 0.96, "weight_kept_percent": 96, "on_the_dopant_percent": 1.2, "mostly_in_its_shell": "s", "on_the_replaced_atom_when_undoped_percent": 3.3}, "scattering_potential_for_electrons_eV_ang3": 28.0}, "LAK, a meta-GGA made for gaps and bonding": {"k_mesh": "6×6×6, shifted off Γ", "spin": "It was run without spin.", "outcome": "Each dopant gives 1 free electron to the host's conduction band, or 2.6×10²¹ cm⁻³.", "undoped_gap_eV": 3.833, "gap_change_eV": -0.137, "conduction_edge": {"shift_eV": -0.156, "weight_kept_percent": 99, "on_the_dopant_percent": 2.1}, "valence_edge": {"shift_eV": -0.019, "weight_kept_percent": 91, "on_the_dopant_percent": 0.1}, "free_electrons": {"with_the_dopant": {"fermi_level_above_the_conduction_edge_eV": 1.756, "fermi_level_above_the_valence_edge_eV": 5.452, "optical_mass_in_electron_masses": 0.547, "unscreened_plasma_energy_eV": 2.56}, "undoped_in_a_uniform_background": {"gap_change_eV": -0.03, "fermi_level_above_the_conduction_edge_eV": 1.792, "optical_mass_in_electron_masses": 0.532, "unscreened_plasma_energy_eV": 2.59}, "undoped_with_rigid_bands": {"fermi_level_above_the_conduction_edge_eV": 1.784, "optical_mass_in_electron_masses": 0.533, "optical_mass_by_axis": {"across c": 0.521, "along c": 0.558}, "unscreened_plasma_energy_eV": 2.59, "states_at_the_fermi_level_per_eV_cm3": 3e+21}}, "band_at_the_fermi_surface": {"slope_over_the_undoped_band's": 0.97, "with_only_the_seven_nearest_put_down_to_the_array": 0.97, "with_the_array's_own_slowing": 0.96, "weight_kept_percent": 96, "on_the_dopant_percent": 1.3, "mostly_in_its_shell": "s", "on_the_replaced_atom_when_undoped_percent": 3.3}, "scattering_potential_for_electrons_eV_ang3": 25.0}, "agreement": "The methods agree on the number of free carriers. At the undoped lattice the gap narrows in HSE06, r²SCAN, TASK and LAK. Against the rigid bands', the optical mass changes by no more than 8% in HSE06, r²SCAN, TASK and LAK."}, "run_times": ["PBEsol relaxation of a doped cell in VASP, 6 runs (80 atoms): 239 to 523 s each on 8 vCPUs (AMD EPYC, Intel Xeon).", "r²SCAN relaxation of a doped cell in VASP, 2 runs (80 atoms): 1,418 to 4,750 s each on 32 vCPUs (AMD EPYC).", "r²SCAN relaxation of a doped cell in VASP (40 atoms): 726 s on 16 vCPUs (AMD EPYC).", "r²SCAN bands of the doped cell in VASP (40 atoms): 692 s on 16 vCPUs (AMD EPYC).", "r²SCAN stress of the doped cell in VASP (40 atoms): 878 s on 16 vCPUs (AMD EPYC).", "r²SCAN stress of the undoped cell in VASP (40 atoms): 767 s on 16 vCPUs (AMD EPYC).", "r²SCAN bands of the undoped cell in VASP (40 atoms): 551 s on 16 vCPUs (Intel Xeon).", "r²SCAN bands of the undoped cell with carriers in a uniform background in VASP (40 atoms): 601 s on 16 vCPUs (AMD EPYC).", "TASK bands of the doped cell in VASP (40 atoms): 919 s on 16 vCPUs (AMD EPYC).", "TASK bands of the undoped cell in VASP (40 atoms): 724 s on 16 vCPUs (AMD EPYC).", "TASK bands of the undoped cell with carriers in a uniform background in VASP (40 atoms): 618 s on 16 vCPUs (AMD EPYC).", "LAK bands of the doped cell in VASP (40 atoms): 1,104 s on 16 vCPUs (AMD EPYC).", "LAK bands of the undoped cell in VASP (40 atoms): 763 s on 16 vCPUs (AMD EPYC).", "LAK bands of the undoped cell with carriers in a uniform background in VASP (40 atoms): 635 s on 16 vCPUs (AMD EPYC).", "HSE06 bands of the doped cell in VASP (40 atoms): 3,281 s on 32 vCPUs (Intel Xeon).", "HSE06 bands of the undoped cell in VASP (40 atoms): 5,121 s on 32 vCPUs (AMD EPYC).", "HSE06 bands of the undoped cell with carriers in a uniform background in VASP (40 atoms): 4,682 s on 32 vCPUs (AMD EPYC)."]}